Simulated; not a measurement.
{"formula": "Mg5InGa2", "space_group": "Imm2", "property": "relaxed structure and formation energy", "method": {"name": "r²SCAN", "program": "dft", "known_error": "On alloys and other crystals with few anions or none in our tests, it missed measured formation enthalpies by 0.05 eV per atom and volumes by 1.5% on average. Its competing phases and elements may have used any of our builds. Put on one zero, their energies agreed within 0.13 meV per atom in nine of ten, but about one magnetic run in fifty ended in another state."}, "notes": ["DFT took every step of the relaxation. No distortion of lower symmetry was looked for, except any that an order of spins or orbitals brings, so the crystal may be unstable against one.", "The hull is built from a list of measured and predicted phases of these elements, in the same method. Most of those were relaxed by a learned potential and then loosely by DFT, which in a few left the potential's cell as it was.", "The states at the Fermi level are averaged over about 0.1 eV.", "A label such as Mg1 counts that element's sites, in the structure's order.", "The formation energy is relative to hcp Mg, tetragonal In and α-Ga.", "Our list of phases has no other structure of this formula, so none was compared."], "caution": "Some of these results are doubtful; see the notes after them.", "values": {"formation_energy_eV_per_atom": -0.088, "energy_above_hull_meV_per_atom": 66, "cohesive_energy_eV_per_atom": 2.17, "band_gap_eV": 0.0, "states_at_fermi_level_per_eV_per_atom": 0.37, "unenhanced_sommerfeld_coefficient_mJ_per_K2_per_mol_of_atoms": 0.88, "density_g_per_cm3": 3.8, "volume_Å3_per_atom": 20.52, "magnetic_order": "none", "dimensions_of_bonding": 3, "is_polar": true, "nearest_neighbours_Å": {"Ga–Ga": 2.73, "Mg–In": 2.95}, "neighbours": {"Mg1": "2 In at 2.95 and 3.53 Å, 8 Mg (4 at 3.02 and 4 at 3.08 Å) and 2 Ga at 3.08 Å [cuboctahedron]", "Mg2": "2 In at 3.00 and 3.09 Å, 6 Mg at 3.02 to 3.27 Å and 4 Ga at 3.03 to 3.08 Å", "In": "10 Mg (9 at 2.95 to 3.09 and 1 at 3.53 Å) and 2 Ga at 3.09 Å [cuboctahedron]", "Ga1": "1 Ga at 2.73 Å and 10 Mg (4 at 3.03 and 6 at 3.08 Å)", "Ga2": "1 Ga at 2.73 Å, 8 Mg (4 at 3.05 and 4 at 3.06 Å) and 2 In at 3.09 Å"}, "lowest_mixture_of_other_formulas": [{"formula": "Mg6In2Ga", "space_group": "P-62m", "share_of_atoms": 0.562, "formation_energy_eV_per_atom": -0.145, "structure_is_from": "Alexandria"}, {"formula": "MgGa", "space_group": "Cmcm", "share_of_atoms": 0.25, "formation_energy_eV_per_atom": -0.173, "structure_is_by_analogy": true}, {"formula": "Mg2Ga", "space_group": "P-62c", "share_of_atoms": 0.188, "formation_energy_eV_per_atom": -0.154, "structure_is_from": "the Materials Project"}], "energy_above_that_mixture_meV_per_atom": 66}, "structure": {"cell": {"a": 6.166, "b": 8.216, "c": 6.482}, "sites": [["Mg", "2a", 0, 0, 0], ["Mg", "8e", 0.2449, 0.2739, 0.2249], ["In", "2a", 0, 0, 0.4553], ["Ga", "2b", 0, 0.5, 0.5104], ["Ga", "2b", 0, 0.5, 0.9314]], "relaxed_in": "r²SCAN", "before_relaxation": {"source": "a calculated one from the Alexandria database", "space_group": "Imm2", "cell": {"a": 6.452, "b": 7.917, "c": 6.635}, "sites": [["Mg", "2a", 0, 0, 0], ["Mg", "8e", 0.2436, 0.2789, 0.2218], ["In", "2a", 0, 0, 0.4461], ["Ga", "2b", 0, 0.5, 0.5126], ["Ga", "2b", 0, 0.5, 0.9302]]}}, "notes_on_the_results": {"notes": ["Started from a learned potential's guess instead, DFT relaxes the crystal into another form, which isn't clearly lower.", "No moments survive from a start with parallel spins."]}, "run_times": {"relaxation_and_ground_state": ["The learned potential PET-MAD, first guess at the structure, which DFT may not use (8 atoms): 14 s on 4 vCPUs (AMD EPYC).", "r²SCAN single point, 10 runs (8 atoms): from 8 s (4×4×4 k-mesh, spin-polarised) to 20 s (192 k-points, spin-polarised, light settings) on 4 vCPUs (AMD EPYC), summing to 2.3 min.", "r²SCAN single point, 4 runs (16 atoms, 96 k-points, spin-polarised, light settings): 11 to 21 s each on 16 vCPUs, summing to 56 s.", "r²SCAN relaxation, 5 runs (8 atoms): from 9 s (6×6×6 k-mesh, 5 steps) to 20 s (8×8×8 k-mesh, 9 steps) on 16 vCPUs (AMD EPYC), summing to 68 s.", "r²SCAN relaxation (8 atoms, 96 k-points, 7 steps): 22 s on 4 vCPUs (AMD EPYC).", "r²SCAN single point with band energies (8 atoms, 288 k-points, bands at 244 k-points): 16 s on 16 vCPUs (AMD EPYC).", "Together these used 49 vCPU-minutes."]}}